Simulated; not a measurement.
{"formula": "BaSr2Te3", "space_group": "P-3m1", "property": "lattice thermal conductivity", "of": {"temperature_K": 300}, "method": {"name": "the phonons' Boltzmann equation with three-phonon, four-phonon and isotope scattering, and wave-like tunnelling between branches, on forces from r²SCAN+rVV10", "program": "The DFT code, phono3py 4.13 and FourPhonon 1.3, with our own scripts for the force constants", "known_error": "In our test of r²SCAN near 300 K on 44 crystals that are bonded in three dimensions, it lay typically 13% above single crystals' measured values and 50% above polycrystals', and one in ten was off by a factor of 2."}, "notes": ["Ba and Sr are ordered here on sites with like surroundings, over which a real sample may mix them at random. The conductivity is the ordered model's. Scattering by disorder is left out, so the disordered alloy's may be several times lower, above all where it mixes unlike masses.", "The conductivity is a mean over directions, for the perfect lattice as it is at 0 K, whether or not that survives to this temperature.", "The force constants were fitted to the forces in 124 randomly displaced supercells, with Born charges found by perturbation theory with r²SCAN.", "The strongest bonds set the cubic forces' share, which says little of a loosely held atom.", "The carriers' medians are weighted by the heat that each mode carries, and that of the free path needn't be the product of the other two. These medians follow whichever modes still carry the heat, so more scattering can raise them.", "Branches are counted from the lowest at each wavevector.", "The phonons' mesh has 2,023 wavevectors, and a listed mode's share of the heat is that of all its equivalent wavevectors together. The modes nearest Γ also stand for the longer waves that the mesh misses, so their shares, and those of the lowest frequencies, depend on the mesh. The four-phonon rates are sampled at random, so the lifetime and share of a mode that is scattered mostly that way can be far off.", "Tunnelling between branches is in the conductivity, and is left out of the shares of the heat and of the medians.", "An element's sites are numbered in the order in which the structure lists them.", "Wavevectors q are in the reciprocal axes of the conventional cell.", "The values leave out spin–orbit coupling.", "The remaining notes are on the crystal's structure and ground state.", "The gap in r²SCAN+rVV10 is typically 20 to 30% too narrow, by our tests.", "With spin–orbit coupling a gap in r²SCAN+rVV10 is usually too narrow, so it needn't be nearer the real one than the gap without."], "structure": {"cell": {"a": 4.794, "c": 11.76}, "sites": [["Ba", "1a", 0, 0, 0], ["Sr", "2d", "1/3", "2/3", 0.3389], ["Te", "1b", 0, 0, 0.5], ["Te", "2d", "1/3", "2/3", 0.8218]], "relaxed_in": "r²SCAN+rVV10", "starting_structure": "a calculated one from the Open Quantum Materials Database"}, "values": {"conductivity_W_per_m_K": 6.8, "conductivity_by_axis_W_per_m_K": {"a": 6.7, "b": 6.7, "c": 6.9}, "isotopically_pure_conductivity_W_per_m_K": 7.0, "conductivity_in_100_nm_grains_W_per_m_K": 4.8, "conductivity_by_axis_within_one_100_nm_grain_W_per_m_K": {"a": 4.9, "b": 4.9, "c": 4.7}, "frequency_below_which_heat_is_carried_in_100_nm_grains_cm-1": {"50%": 62, "90%": 92}, "percent_of_heat_by_the_lowest_three_branches_in_100_nm_grains": 42, "lattice_thermal_diffusivity_mm2_per_s": 6.5, "isochoric_heat_capacity_MJ_per_m3_K": 1.04, "heat_carriers": {"median_free_path_nm": 29, "median_speed_km_per_s": 1.7, "median_lifetime_ps": 15, "percent_of_heat_capacity_that_carries_half_the_heat": 8.3}, "frequency_below_which_heat_is_carried_cm-1": {"50%": 55, "90%": 90}, "percent_of_heat_by_frequency_cm-1": {"0 to 20": 11, "20 to 30": 9, "30 to 40": 10, "40 to 50": 13, "50 to 60": 13, "60 to 70": 13, "70 to 80": 10, "80 to 90": 11, "90 to 100": 6, "over 100": 4}, "percent_of_heat_by_branch": {"1": 20, "2": 16, "3": 14, "4": 8, "5": 9, "6": 9, "7 to 18": 23}, "modes_that_carry_the_most_heat": [{"branch": 1, "at": "q = (1/17, 0, 1/7)", "equivalent_wavevectors": 6, "frequency_cm-1": 10, "speed_km_per_s": 1.7, "lifetime_ps": 400, "percent_of_heat": 1.4}, {"branch": 2, "at": "q = (1/17, 0, 1/7)", "equivalent_wavevectors": 6, "frequency_cm-1": 10, "speed_km_per_s": 1.6, "lifetime_ps": 390, "percent_of_heat": 1.3}, {"branch": 1, "at": "q = (1/17, 1/17, 0)", "equivalent_wavevectors": 6, "frequency_cm-1": 14, "speed_km_per_s": 1.7, "lifetime_ps": 370, "percent_of_heat": 1.1}, {"branch": 3, "at": "q = (0, 0, 1/7)", "equivalent_wavevectors": 2, "frequency_cm-1": 13, "speed_km_per_s": 3.3, "lifetime_ps": 220, "percent_of_heat": 1.1}, {"branch": 3, "at": "q = (1/17, 0, 0)", "equivalent_wavevectors": 6, "frequency_cm-1": 17, "speed_km_per_s": 3.8, "lifetime_ps": 34, "percent_of_heat": 0.8}, {"branch": 1, "at": "q = (2/17, 1/17, 1/7)", "equivalent_wavevectors": 12, "frequency_cm-1": 22, "speed_km_per_s": 1.6, "lifetime_ps": 160, "percent_of_heat": 0.7}, {"branch": 1, "at": "q = (1/17, 1/17, 2/7)", "equivalent_wavevectors": 12, "frequency_cm-1": 19, "speed_km_per_s": 1.7, "lifetime_ps": 110, "percent_of_heat": 0.6}, {"branch": 3, "at": "q = (0, 1/17, 1/7)", "equivalent_wavevectors": 6, "frequency_cm-1": 21, "speed_km_per_s": 3.4, "lifetime_ps": 41, "percent_of_heat": 0.6}], "heat_capacity_weighted_anharmonic_linewidth_percent_of_frequency": 0.86, "cubic_forces_at_classical_thermal_displacements_percent_of_harmonic": 21, "four_phonon_percent_of_heat_carrying_phonons_scattering": 15, "tunnelling_percent_of_conductivity": 2}, "ground_state": {"method": "r²SCAN+rVV10", "program": "dft", "energy_above_hull_meV_per_atom": 6, "magnetic_order": "none"}, "notes_on_the_results": {"notes": ["The conductivity would be 24% higher without four-phonon scattering, and 3% lower in the relaxation-time approximation.", "Our own correction for the longest sound waves, which phono3py's mesh samples poorly, gives 3% of the conductivity.", "The grains' walls are taken to scatter every phonon. The conductivity in grains includes 0.15 W/(m K) of tunnelling, which was calculated again with the walls' scattering added to the modes' widths. The values by axis within one grain include tunnelling.", "By the fitted force constants, the lowest optical mode at Γ is 61 cm⁻¹, moving the atoms mostly perpendicular to c, with 45% of its kinetic energy on Te (37% on Te1), 41% on Ba and 15% on Sr; and the lowest mode of the waves that double the cell, at A, is 33 cm⁻¹, moving the atoms mostly perpendicular to c, with 49% of its kinetic energy on Te (49% on Te2), 40% on Ba and 11% on Sr. Under 40 cm⁻¹ the fit can be off by tens of cm⁻¹, and can hide a weak instability. A mode can be low because its atoms are heavy, so these shares needn't show which atom is held most loosely.", "A separate calculation of its harmonic spectrum, by frozen waves, found no imaginary mode at its own wavevectors."]}, "run_times": {"this_property": ["Drawing of randomly displaced supercells: 1 s on 4 vCPUs (AMD EPYC).", "r²SCAN+rVV10 single point, 90 runs: from 8 s (18 atoms, 16 k-points) to 23 s (30 atoms, 20 k-points) on 16 vCPUs (AMD EPYC), summing to 16 min.", "r²SCAN+rVV10 single point, 38 runs: from 11 s (18 atoms, 2×2×2 k-mesh) to 27 s (24 atoms, 8 k-points) on 4 vCPUs (AMD EPYC), summing to 13 min.", "r²SCAN DFPT permittivity and Born charges with their ground state (6 atoms, 72 k-points, further k-points of its own for the field's response): 19 s on 4 vCPUs (AMD EPYC).", "phono3py and FourPhonon, phonon Boltzmann transport with three-phonon scattering and randomly sampled four-phonon processes, after a fit of force constants to given forces (6 atoms, 2,023 three-phonon q-points): 3.9 min on 16 vCPUs (AMD EPYC).", "Together these used 6.2 vCPU-hours."]}}